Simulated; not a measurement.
{"formula": "HfTaNb14", "space_group": "Cmmm", "property": "orbital make-up of the electronic states", "method": {"name": "r²SCAN, with Löwdin's projections of the states", "program": "our DFT code", "known_error": "In our tests on 61 crystals, our DFT code and VASP agreed within 0.05 eV on a centre and 1 point on a share nine times in ten, but another choice of orbitals often changes a share by 10 to 60% of itself, and typically moves a centre by 0.1 eV, or by 0.3 for an early metal's d and 0.7 for a metal's p."}, "notes": ["Our DFT code projects the states on free atoms' orbitals, made orthogonal by Löwdin's method, and our own script averages over energy, so counts and shares are approximate.", "A shell's centre is the mean energy of the middle 80% of its filled states, over all its element's atoms, and its marks are the means around their 10% and 90% points. Its count includes its share of the bonds, so a formally empty shell has one too.", "Energies are from the Fermi level, and states are counted down to −17 eV. A shell may have gaps between its marks, so its centre is a mean and needn't be a level. Weight in a distant band can pull a mark far out, and the centre too.", "Densities of states are of both spins, and are converged to about 5%, except beside narrow peaks and in dips. Those at the Fermi level are averaged over about 0.1 eV, so beside a steep edge they take in its tail.", "The rest of the states lies in shells that aren't named, such as most elements' outer s, or in no orbital, as between the atoms. Most metals' empty p shells aren't projected on, so their neighbours' counts and shares take in part of that weight.", "These states are calculated without spin–orbit coupling, which would split Hf 5d and Ta 5d."], "values": {"filled_shells": {"Hf 5d": {"electrons_per_atom": 3.0, "centre_eV": -1.65, "lower_mark_eV": -3.3, "upper_mark_eV": -0.3}, "Ta 5d": {"electrons_per_atom": 3.9, "centre_eV": -1.61, "lower_mark_eV": -3.2, "upper_mark_eV": -0.3}, "Nb 4d": {"electrons_per_atom": 4.2, "centre_eV": -1.63, "lower_mark_eV": -3.3, "upper_mark_eV": -0.3}}, "states_at_the_fermi_level_per_eV_per_atom": 1.4, "mean_states_per_eV_per_atom_in_ranges_from_the_fermi_level": {"−1.5 to 0 eV": 1.54, "−0.3 to 0 eV": 1.67, "0 to 0.3 eV": 1.16, "0 to 1.5 eV": 0.67}, "shares_at_the_fermi_level_percent": {"Nb 4d": 75, "Hf 5d": 5, "Ta 5d": 5, "the rest": 15}, "states_at_the_fermi_level_per_eV_per_atom_of_its_element": {"Hf 5d": 1.2, "Ta 5d": 1.12, "Nb 4d": 1.19}}, "structure": {"cell": {"a": 6.638, "b": 9.464, "c": 9.291}, "sites": [["Hf", "2a", 0, 0, 0], ["Ta", "2b", 0.5, 0, 0], ["Nb", "2c", 0.5, 0, 0.5], ["Nb", "2d", 0, 0, 0.5], ["Nb", "4e", 0.25, 0.25, 0], ["Nb", "4f", 0.25, 0.25, 0.5], ["Nb", "8n", 0, 0.249, 0.2469], ["Nb", "8o", 0.2536, 0, 0.2584]], "relaxed_in": "r²SCAN", "starting_structure": "a calculated one from the Alexandria database"}, "ground_state": {"method": "r²SCAN", "program": "our DFT code", "energy_above_hull_meV_per_atom": 19, "magnetic_order": "none"}, "notes_on_the_results": {"notes": ["Within 1.5 eV of the Fermi level the density of states, per eV and atom and averaged over about 0.1 eV, is highest (2.03) at −1.45 eV. It stays above half of that from −1.73 to +0.28 eV, which reaches beyond those 1.5 eV. Within 1.5 eV of the Fermi level it is lowest (0.37) at +1.05 eV."]}, "run_times": {"this_property": ["Our DFT code, r²SCAN single point with density of states (16 atoms, 196 k-points, 1,008-point k-mesh for the density of states): 46 s on 16 vCPUs (AMD EPYC)."]}}